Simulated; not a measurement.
{"formula": "Na3GaF6", "space_group": "P2_1/c", "property": "infrared spectrum", "method": {"name": "r²SCAN, from the harmonic vibrations at Γ and the Born charges", "program": "dft", "known_error": "In our tests of r²SCAN on 200 measured infrared and Raman lines of 41 crystals, half of the frequencies were within 1.6% and nine in ten within 7%, soft ones worst, but no intensity was compared with a measurement."}, "notes": ["By symmetry, the optical modes are 12Ag + 12Bg, seen in Raman spectra alone; and 17Au + 16Bu, seen in infrared spectra alone.", "Only a few kinds of bond are examined in naming a mode's motion, so it may also stretch others.", "The lines are at their harmonic, transverse frequencies. Stability away from Γ wasn't calculated. Intensities are areas, averaged over directions and for a mole of the formula as it's written. A relative one has the largest as 100, and is null where symmetry forbids the line. Brackets give the direction of the field that is absorbed. Only the main shares of the kinetic energy are given.", "The remaining notes are on the crystal's structure and ground state.", "The gap of a halide in r²SCAN is typically 25 to 35% too narrow, by our tests."], "structure": {"cell": {"a": 5.418, "b": 5.68, "c": 9.478, "beta": 124.32}, "sites": [["Na", "2a", 0, 0, 0], ["Na", "4e", 0.2255, 0.0613, 0.7449], ["Ga", "2d", 0.5, 0, 0.5], ["F", "4e", 0.1636, 0.1774, 0.4479], ["F", "4e", 0.2608, 0.7232, 0.4281], ["F", "4e", 0.3928, 0.0547, 0.2745]], "relaxed_in": "r²SCAN", "starting_structure": "a calculated one from the Open Quantum Materials Database"}, "values": {"infrared_active_lines": 33, "strongest_line_cm-1": 480, "its_intensity_km_per_mol": 221, "total_intensity_km_per_mol": 1742, "highest_polar_longitudinal_frequency_cm-1": 565, "lines": [{"frequency_cm-1": 72, "symmetry": "Au (∥ b)", "relative_intensity": 2, "raman_active": false, "kinetic_energy": "F 51%, Ga 32%, Na 17%", "motion": "shifts GaF₆ groups"}, {"frequency_cm-1": 72, "symmetry": "Bu (⊥ b)", "relative_intensity": 27, "raman_active": false, "kinetic_energy": "F 54%, Ga 25%, Na 20%", "motion": "shifts GaF₆ groups"}, {"frequency_cm-1": 82, "symmetry": "Ag", "relative_intensity": null, "raman_active": true, "kinetic_energy": "F 64%, Na 36%", "motion": "turns GaF₆ groups"}, {"frequency_cm-1": 89, "symmetry": "Bg", "relative_intensity": null, "raman_active": true, "kinetic_energy": "F 84%, Na 16%", "motion": "turns GaF₆ groups"}, {"frequency_cm-1": 92, "symmetry": "Ag", "relative_intensity": null, "raman_active": true, "kinetic_energy": "F 90%", "motion": "turns GaF₆ groups"}, {"frequency_cm-1": 120, "symmetry": "Au (∥ b)", "relative_intensity": 0, "raman_active": false, "kinetic_energy": "Ga 43%, F 39%, Na 18%", "motion": "shifts GaF₆ groups"}, {"frequency_cm-1": 125, "symmetry": "Au (∥ b)", "relative_intensity": 6, "raman_active": false, "kinetic_energy": "Na 78%, F 18%"}, {"frequency_cm-1": 136, "symmetry": "Bg", "relative_intensity": null, "raman_active": true, "kinetic_energy": "F 80%, Na 20%", "motion": "turns GaF₆ groups"}, {"frequency_cm-1": 137, "symmetry": "Bu (⊥ b)", "relative_intensity": 35, "raman_active": false, "kinetic_energy": "Na 52%, F 27%, Ga 21%"}, {"frequency_cm-1": 140, "symmetry": "Bg", "relative_intensity": null, "raman_active": true, "kinetic_energy": "F 84%, Na 16%", "motion": "turns GaF₆ groups"}, {"frequency_cm-1": 150, "symmetry": "Ag", "relative_intensity": null, "raman_active": true, "kinetic_energy": "Na 66%, F 34%"}, {"frequency_cm-1": 151, "symmetry": "Bu (⊥ b)", "relative_intensity": 3, "raman_active": false, "kinetic_energy": "Na 75%, F 22%"}, {"frequency_cm-1": 151, "symmetry": "Au (∥ b)", "relative_intensity": 9, "raman_active": false, "kinetic_energy": "Na 72%, F 22%"}, {"frequency_cm-1": 162, "symmetry": "Bu (⊥ b)", "relative_intensity": 48, "raman_active": false, "kinetic_energy": "F 53%, Na 43%"}, {"frequency_cm-1": 168, "symmetry": "Ag", "relative_intensity": null, "raman_active": true, "kinetic_energy": "F 59%, Na 41%"}, {"frequency_cm-1": 169, "symmetry": "Au (∥ b)", "relative_intensity": 0, "raman_active": false, "kinetic_energy": "F 83%", "motion": "bends GaF₆ groups"}, {"frequency_cm-1": 170, "symmetry": "Bg", "relative_intensity": null, "raman_active": true, "kinetic_energy": "Na 79%, F 21%"}, {"frequency_cm-1": 177, "symmetry": "Au (∥ b)", "relative_intensity": 12, "raman_active": false, "kinetic_energy": "Na 53%, F 44%"}, {"frequency_cm-1": 200, "symmetry": "Bu (⊥ b)", "relative_intensity": 28, "raman_active": false, "kinetic_energy": "Na 65%, F 33%"}, {"frequency_cm-1": 201, "symmetry": "Au (∥ b)", "relative_intensity": 5, "raman_active": false, "kinetic_energy": "Na 59%, F 24%, Ga 16%"}, {"frequency_cm-1": 204, "symmetry": "Ag", "relative_intensity": null, "raman_active": true, "kinetic_energy": "Na 62%, F 38%"}, {"frequency_cm-1": 209, "symmetry": "Bg", "relative_intensity": null, "raman_active": true, "kinetic_energy": "Na 59%, F 41%"}, {"frequency_cm-1": 212, "symmetry": "Au (∥ b)", "relative_intensity": 8, "raman_active": false, "kinetic_energy": "F 56%, Na 37%", "motion": "bends GaF₆ groups"}, {"frequency_cm-1": 214, "symmetry": "Bg", "relative_intensity": null, "raman_active": true, "kinetic_energy": "Na 87%"}, {"frequency_cm-1": 215, "symmetry": "Bu (⊥ b)", "relative_intensity": 6, "raman_active": false, "kinetic_energy": "Na 52%, F 39%"}, {"frequency_cm-1": 221, "symmetry": "Ag", "relative_intensity": null, "raman_active": true, "kinetic_energy": "Na 73%, F 27%"}, {"frequency_cm-1": 227, "symmetry": "Bu (⊥ b)", "relative_intensity": 9, "raman_active": false, "kinetic_energy": "F 51%, Na 44%"}, {"frequency_cm-1": 238, "symmetry": "Au (∥ b)", "relative_intensity": 1, "raman_active": false, "kinetic_energy": "F 51%, Na 45%"}, {"frequency_cm-1": 243, "symmetry": "Bu (⊥ b)", "relative_intensity": 22, "raman_active": false, "kinetic_energy": "Na 52%, F 34%"}, {"frequency_cm-1": 251, "symmetry": "Bu (⊥ b)", "relative_intensity": 7, "raman_active": false, "kinetic_energy": "F 47%, Na 42%"}, {"frequency_cm-1": 252, "symmetry": "Au (∥ b)", "relative_intensity": 10, "raman_active": false, "kinetic_energy": "Na 66%, F 33%"}, {"frequency_cm-1": 265, "symmetry": "Au (∥ b)", "relative_intensity": 29, "raman_active": false, "kinetic_energy": "Na 56%, F 38%"}, {"frequency_cm-1": 276, "symmetry": "Bu (⊥ b)", "relative_intensity": 21, "raman_active": false, "kinetic_energy": "F 63%, Na 29%", "motion": "bends GaF₆ groups"}, {"frequency_cm-1": 278, "symmetry": "Ag", "relative_intensity": null, "raman_active": true, "kinetic_energy": "F 90%", "motion": "bends GaF₆ groups"}, {"frequency_cm-1": 288, "symmetry": "Bg", "relative_intensity": null, "raman_active": true, "kinetic_energy": "F 90%", "motion": "bends GaF₆ groups"}, {"frequency_cm-1": 290, "symmetry": "Au (∥ b)", "relative_intensity": 67, "raman_active": false, "kinetic_energy": "F 55%, Ga 35%", "motion": "bends GaF₆ groups"}, {"frequency_cm-1": 296, "symmetry": "Bu (⊥ b)", "relative_intensity": 63, "raman_active": false, "kinetic_energy": "F 57%, Ga 24%, Na 19%", "motion": "bends GaF₆ groups"}, {"frequency_cm-1": 296, "symmetry": "Ag", "relative_intensity": null, "raman_active": true, "kinetic_energy": "F 99%", "motion": "bends GaF₆ groups"}, {"frequency_cm-1": 307, "symmetry": "Ag", "relative_intensity": null, "raman_active": true, "kinetic_energy": "F 99%", "motion": "bends GaF₆ groups"}, {"frequency_cm-1": 312, "symmetry": "Bu (⊥ b)", "relative_intensity": 59, "raman_active": false, "kinetic_energy": "F 49%, Ga 33%, Na 18%", "motion": "bends GaF₆ groups"}, {"frequency_cm-1": 314, "symmetry": "Bg", "relative_intensity": null, "raman_active": true, "kinetic_energy": "F 98%", "motion": "bends GaF₆ groups"}, {"frequency_cm-1": 316, "symmetry": "Bg", "relative_intensity": null, "raman_active": true, "kinetic_energy": "F 94%", "motion": "bends GaF₆ groups"}, {"frequency_cm-1": 332, "symmetry": "Bu (⊥ b)", "relative_intensity": 1, "raman_active": false, "kinetic_energy": "F 44%, Na 33%, Ga 23%", "motion": "bends GaF₆ groups"}, {"frequency_cm-1": 334, "symmetry": "Au (∥ b)", "relative_intensity": 2, "raman_active": false, "kinetic_energy": "F 45%, Na 29%, Ga 26%", "motion": "bends GaF₆ groups"}, {"frequency_cm-1": 353, "symmetry": "Au (∥ b)", "relative_intensity": 1, "raman_active": false, "kinetic_energy": "F 69%, Na 19%", "motion": "bends GaF₆ groups"}, {"frequency_cm-1": 383, "symmetry": "Ag", "relative_intensity": null, "raman_active": true, "kinetic_energy": "F 100%", "motion": "stretches Ga–F antisymmetrically"}, {"frequency_cm-1": 391, "symmetry": "Ag", "relative_intensity": null, "raman_active": true, "kinetic_energy": "F 100%", "motion": "stretches Ga–F antisymmetrically"}, {"frequency_cm-1": 395, "symmetry": "Bg", "relative_intensity": null, "raman_active": true, "kinetic_energy": "F 100%", "motion": "stretches Ga–F antisymmetrically"}, {"frequency_cm-1": 438, "symmetry": "Bg", "relative_intensity": null, "raman_active": true, "kinetic_energy": "F 96%", "motion": "stretches Ga–F antisymmetrically"}, {"frequency_cm-1": 474, "symmetry": "Bu (⊥ b)", "relative_intensity": 60, "raman_active": false, "kinetic_energy": "F 80%, Ga 20%", "motion": "stretches Ga–F antisymmetrically"}, {"frequency_cm-1": 480, "symmetry": "Au (∥ b)", "relative_intensity": 100, "raman_active": false, "kinetic_energy": "F 78%, Ga 21%", "motion": "stretches Ga–F antisymmetrically"}, {"frequency_cm-1": 486, "symmetry": "Bu (⊥ b)", "relative_intensity": 71, "raman_active": false, "kinetic_energy": "F 78%, Ga 21%", "motion": "stretches Ga–F antisymmetrically"}, {"frequency_cm-1": 495, "symmetry": "Au (∥ b)", "relative_intensity": 1, "raman_active": false, "kinetic_energy": "F 73%, Ga 27%", "motion": "stretches Ga–F antisymmetrically"}, {"frequency_cm-1": 509, "symmetry": "Bu (⊥ b)", "relative_intensity": 64, "raman_active": false, "kinetic_energy": "F 77%, Ga 22%", "motion": "stretches Ga–F antisymmetrically"}, {"frequency_cm-1": 513, "symmetry": "Au (∥ b)", "relative_intensity": 8, "raman_active": false, "kinetic_energy": "F 75%, Ga 24%", "motion": "stretches Ga–F antisymmetrically"}, {"frequency_cm-1": 537, "symmetry": "Ag", "relative_intensity": null, "raman_active": true, "kinetic_energy": "F 100%", "motion": "stretches Ga–F symmetrically"}, {"frequency_cm-1": 539, "symmetry": "Bg", "relative_intensity": null, "raman_active": true, "kinetic_energy": "F 99%", "motion": "stretches Ga–F symmetrically"}]}, "ground_state": {"method": "r²SCAN", "program": "dft", "energy_above_hull_meV_per_atom": 0, "magnetic_order": "none"}, "notes_on_the_results": {"notes": ["The Born charges, as means over directions and each element's atoms, are 1.07 for Na, 2.81 for Ga and −1.00 for F. A line's dipole needn't follow from the mean Born charges, since their principal values run from −1.36 to −0.80 for F."]}, "run_times": {"this_property": ["r²SCAN DFPT Γ-point phonons, permittivity and Born charges with their ground state (20 atoms, 36 k-points, further k-points of its own for the field's response): 35 s on 16 vCPUs (AMD EPYC)."]}}